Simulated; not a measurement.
{"formula": "Sr3Ca2(PO4)3F", "space_group": "P1", "property": "spin–orbit splittings at the band edges", "method": {"name": "r²SCAN with spin–orbit coupling", "program": "dft", "known_error": "In our tests on 11 semiconductors with no atom heavier than tellurium, r²SCAN's split-off energies were typically 5% under the measured ones (in Carrier and Wei, arXiv:cond-mat/0403409), while its gaps are usually too narrow, and its spin splittings have had only one test against measurement (Sakano et al., arXiv:1205.3005)."}, "notes": ["The bands, and so the gap, were made self-consistent with spin–orbit coupling, with no atom moved.", "Coordinates of k are in the reciprocal axes of the conventional cell.", "The remaining notes are on the crystal's structure and ground state.", "The gap in r²SCAN is typically 20 to 30% too narrow, by our tests."], "structure": {"cell": {"a": 7.127, "b": 9.553, "c": 9.577, "alpha": 119.84, "beta": 90.12, "gamma": 90.12}, "sites": [["Sr", "1a", 0, 0, 0], ["Sr", "1a", -0.002, 0.7781, 0.2656], ["Sr", "1a", 0.2501, 0.3508, 0.92], ["Sr", "1a", 0.4962, 0.0334, 0.4917], ["Sr", "1a", 0.7506, 0.6848, 0.5826], ["Sr", "1a", 1.0061, 0.2757, 0.4914], ["Ca", "1a", 0.2522, 0.6954, 0.5829], ["Ca", "1a", 0.5054, 0.2616, 0.2432], ["Ca", "1a", 0.5008, 0.7635, 0.994], ["Ca", "1a", 0.7469, 0.3535, 0.9189], ["P", "1a", -0.0004, 0.0522, 0.6542], ["P", "1a", 0.005, 0.6193, 0.8806], ["P", "1a", 0.0064, 0.3863, 0.2226], ["P", "1a", 0.5064, 0.4157, 0.6178], ["P", "1a", 0.504, 0.9861, 0.8508], ["P", "1a", 0.5019, 0.6465, 0.2801], ["O", "1a", 0.0198, 0.6769, 0.7566], ["O", "1a", 0.0149, 0.869, 0.5892], ["O", "1a", 0.0248, 0.5103, 0.4036], ["O", "1a", 0.1804, 0.1174, 0.6188], ["O", "1a", 0.1857, 0.2828, 0.1603], ["O", "1a", 0.1832, 0.6658, 0.9867], ["O", "1a", 0.3284, 0.7566, 0.33], ["O", "1a", 0.3489, 0.3248, 0.4947], ["O", "1a", 0.3318, 0.9356, 0.9125], ["O", "1a", 0.4872, 0.9054, 0.6659], ["O", "1a", 0.471, 0.5995, 0.7086], ["O", "1a", 0.4881, 0.5436, 0.3636], ["O", "1a", 0.519, 0.1717, 0.9325], ["O", "1a", 0.5203, 0.3526, 0.7376], ["O", "1a", 0.5144, 0.5408, 0.0955], ["O", "1a", 0.6864, 0.3828, 0.5182], ["O", "1a", 0.6777, 0.9141, 0.8879], ["O", "1a", 0.6766, 0.7552, 0.3469], ["O", "1a", 0.8352, 0.0873, 0.572], ["O", "1a", 0.8383, 0.2729, 0.1941], ["O", "1a", 0.8341, 0.6983, 0.9914], ["O", "1a", 0.9708, 0.1429, 0.8384], ["O", "1a", 0.9821, 0.434, 0.7945], ["O", "1a", 0.9772, 0.4742, 0.1255], ["F", "1a", 0.0531, 0.0189, 0.256], ["F", "1a", 0.5343, 0.0112, 0.2254]], "relaxed_in": "r²SCAN", "starting_structure": "a calculated one from the Materials Project"}, "values": {"r²SCAN_gap_without_the_coupling_eV": 6.19, "r²SCAN_gap_with_the_coupling_eV": 6.18, "valence_top_at": "near k = (0.04, 0.17, −0.04)", "conduction_bottom_at": "Γ", "valence_spin_splitting_meV": 3, "valence_spin_splitting_coefficient_α_eV_Å": "under 0.05", "conduction_spin_splitting_meV": 0, "conduction_spin_splitting_coefficient_α_eV_Å": "under 0.05"}, "ground_state": {"method": "r²SCAN", "program": "dft", "energy_above_hull_meV_per_atom": 4, "magnetic_order": "none"}, "notes_on_the_results": {"notes": ["Without the coupling, neither edge is a threefold level that lies clear of the other bands, so no split-off energy is given.", "Spins at the valence edge: the band's two branches lie 2.6 meV apart. The edge lies 0.120 Å⁻¹ from Γ, where time reversal makes them meet, and 1.4 meV higher than the band there. Near Γ they have no splitting that is linear in k, or one with a coefficient under 0.05 eV Å. The fit gives about 0.026, which is too small to be resolved here.", "Spins at the conduction edge: the band's two branches lie within 1 meV of each other. Near Γ they have no splitting that is linear in k, or one with a coefficient under 0.05 eV Å."]}, "run_times": {"this_property": ["r²SCAN+SOC single point with band energies (42 atoms, 24 k-points, with a search for the band edges over many further k-points): 4.9 min on 16 vCPUs (AMD EPYC)."]}}